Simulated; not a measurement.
{"material": "amorphous Al₆₅P₂₂K₈Ca₅ oxide", "family": "silicate glasses and oxynitrides", "design": {"base": "Al", "second": "P", "second_percent": 22, "third": "K", "third_percent": 8, "fourth": "Ca", "fourth_percent": 5, "nitrogen": 0}, "nominal_atomic_percent": {"Al": 24.86, "Ca": 1.91, "K": 3.06, "O": 61.76, "P": 8.41}, "method": "One cell of this glass, which learned potentials quenched from the melt and DFT then relaxed. One cell's values scatter about the glass's. Springs kept the hot anions from pairing. So fast a quench leaves more disorder than a real glass has, and the composition may really crystallise or unmix. VASP then calculated the cells in r²SCAN+rVV10 at one k-point, without spin. A cell counts as relaxed if no force is over 0.15 eV/Å. A learned potential proposes how the ions follow a strain or a field, and directions in which it slides are pinned. That can leave one cell's modulus a fifth too high. The moduli are Voigt's averages, an upper bound. Neighbours are counted within 1.32 times the cation's usual distance to its three nearest anions, and their means are over the cations. The mean bond length averages each kind of bond's median. The formation energy is from the elements' crystals and molecules, whose runs had their own cutoff and k-meshes, with no correction. The electrons' responses are plain r²SCAN's. The spectrum is of independent electrons on a finer mesh, with the empty bands raised by HSE06's shift. Tauc's line is fitted where α is 30,000 to 200,000 per cm, and no gap is given where it ends well below the cells' lowest transitions. The index is at 633 nm, from ε∞ in a finite field, with that spectrum's dispersion.", "check_against_measurements": {"summary": "Against measurements on dense films and bulk glasses of oxides and oxynitrides, this method's mean error, and its root-mean-square error in a change, were: density 1% low and 5% (45 cases); Young's modulus 18% low and 21% (29 cases); index 1% high and 3% (34 cases); dielectric constant κ 3% low and 37% (76 cases); Tauc gap 13% low and 23% (31 cases, and 1 with no value). Over amorphous materials of all sorts, they were 1% high and 2% for 50 bond lengths, and 1% high and 13% for 53 coordination numbers. No formation energy or thermal conductivity was compared.", "properties": {"density": {"bar": "met", "least_change_taken_as_resolved": "12%"}, "Young's modulus": {"bar": "missed, with an error in a change of 21% (23% among films), against a bar of 11% and 64% for predicting no change", "least_change_taken_as_resolved": "26%"}, "refractive index": {"bar": "missed, with an error in a change of 4.1% among films, against a bar of 3.5% and 19% for predicting no change", "least_change_taken_as_resolved": "7%"}, "dielectric constant κ": {"bar": "missed, with an error in a change of 37% (45% among films), against a bar of 15% and 90% for predicting no change", "least_change_taken_as_resolved": "57%"}, "Tauc gap": {"bar": "missed, with an error in a change of 23%, against a bar of 9% and 39% for predicting no change", "least_change_taken_as_resolved": "26%"}, "mean bond length": {"bar": "missed, with an error in a change of 2.7% among films, against a bar of 2% and 22% for predicting no change", "least_change_taken_as_resolved": "4%"}, "mean coordination number": {"bar": "missed, with an error in a change of 13% (15% among films), against a bar of 10% and 69% for predicting no change", "least_change_taken_as_resolved": "17%"}}}, "atoms_in_the_cell": {"Al": 25, "Ca": 2, "K": 3, "O": 61, "P": 8}, "density_g_per_cm3": 2.78, "youngs_modulus_gpa": 81.8, "mean_coordination": 4.658, "mean_bond_length_angstrom": 1.936, "formation_energy_ev_per_atom": -3.012, "static_dielectric_constant": 7.095, "refractive_index": 1.584, "tauc_gap_ev": 6.074, "bulk_modulus_gpa": 70.76, "shear_modulus_gpa": 31.285, "electronic_dielectric_constant": 2.477, "hse06_gap_between_levels_at_gamma_ev": 5.172, "failures": [], "structure_from_the_learned_potential": {"cubic_cell_side_angstrom": 10.766, "positions_angstrom": {"Al": [[7.564, 0.09, 10.644], [8.875, 1.689, 2.453], [0.541, 9.29, 5.194], [8.925, 7.906, 3.787], [9.704, 1.447, 5.858], [7.818, 7.297, 7.621], [6.299, 9.832, 3.873], [2.524, 8.179, 7.302], [6.559, 1.493, 7.076], [10.413, 6.668, 6.313], [0.335, 2.99, 0.719], [1.66, 2.604, 4.338], [5.57, 9.062, 6.811], [4.539, 3.45, 5.449], [7.08, 2.322, 4.29], [6.165, 1.35, 1.905], [0.223, 7.58, 9.103], [4.005, 5.688, 3.597], [1.863, 5.522, 7.994], [6.531, 8.246, 10.204], [1.615, 2.383, 6.995], [2.994, 0.872, 0.683], [8.411, 9.936, 5.963], [1.768, 10.54, 8.839], [4.656, 10.656, 8.986]], "Ca": [[1.503, 8.042, 1.694], [3.556, 0.148, 5.711]], "K": [[8.356, 4.666, 9.482], [7.017, 5.012, 1.799], [3.255, 4.378, 10.623]], "O": [[1.277, 6.705, 6.804], [5.528, 0.128, 7.395], [1.179, 6.181, 9.424], [5.443, 7.453, 0.539], [10.492, 8.189, 10.721], [1.866, 3.849, 7.835], [5.719, 3.957, 10.184], [0.917, 4.671, 1.09], [1.322, 4.058, 3.516], [9.744, 2.978, 1.745], [7.439, 8.903, 7.001], [7.644, 4.035, 4.888], [9.83, 5.18, 5.576], [10.195, 2.695, 9.931], [2.7, 5.782, 2.394], [6.845, 2.603, 8.393], [5.86, 2.33, 5.696], [7.747, 5.939, 6.511], [8.113, 8.951, 0.07], [4.553, 4.101, 3.871], [7.142, 2.69, 2.561], [4.671, 1.77, 9.259], [2.977, 2.58, 5.576], [10.405, 0.571, 2.418], [3.448, 6.476, 7.721], [3.657, 6.365, 5.221], [0.912, 9.506, 3.49], [1.819, 10.434, 1.471], [4.855, 4.716, 6.671], [8.026, 0.823, 6.446], [6.07, 8.965, 2.372], [6.677, 1.728, 10.722], [2.087, 9.131, 5.894], [8.171, 6.336, 4.057], [3.132, 10.618, 9.947], [1.883, 2.21, 0.636], [6.08, 9.954, 9.906], [5.534, 7.208, 6.649], [10.176, 1.803, 7.667], [6.161, 0.768, 3.674], [1.884, 1.036, 3.57], [0.332, 0.404, 9.57], [7.944, 9.281, 4.372], [2.181, 0.808, 7.493], [0.48, 2.311, 5.579], [7.808, 0.424, 1.596], [8.809, 1.724, 4.293], [8.635, 6.559, 0.535], [10.132, 10.424, 5.833], [5.201, 9.446, 5.152], [9.649, 7.254, 7.879], [0.376, 6.359, 2.889], [3.626, 8.425, 1.992], [4.516, 1.109, 1.429], [8.697, 0.653, 9.393], [10.141, 7.936, 5.118], [5.232, 6.687, 2.869], [9.405, 8.354, 2.162], [6.949, 7.094, 9.044], [4.022, 9.127, 7.821], [1.367, 8.824, 8.529]], "P": [[5.027, 7.919, 1.952], [4.445, 6.173, 6.532], [9.141, 7.938, 0.706], [1.237, 5.195, 2.488], [5.92, 2.576, 9.66], [8.319, 5.317, 5.225], [1.013, 0.08, 2.7], [10.013, 1.393, 9.146]]}}, "structure_relaxed_by_dft": {"cubic_cell_side_angstrom": 10.777, "positions_angstrom": {"Al": [[7.557, 0.073, 10.676], [8.889, 1.668, 2.465], [0.553, 9.303, 5.202], [8.945, 7.91, 3.791], [9.72, 1.452, 5.887], [7.838, 7.313, 7.626], [6.319, 9.85, 3.875], [2.533, 8.199, 7.311], [6.564, 1.485, 7.084], [10.429, 6.678, 6.323], [0.342, 2.988, 0.711], [1.64, 2.611, 4.346], [5.578, 9.068, 6.818], [4.563, 3.463, 5.437], [7.114, 2.327, 4.309], [6.167, 1.356, 1.924], [0.228, 7.606, 9.116], [4.001, 5.711, 3.599], [1.878, 5.545, 8.006], [6.526, 8.257, 10.2], [1.705, 2.405, 6.983], [2.997, 0.864, 0.691], [8.427, 9.946, 5.959], [1.774, 10.568, 8.84], [4.651, 10.657, 8.988]], "Ca": [[1.499, 8.039, 1.693], [3.581, 0.146, 5.659]], "K": [[8.35, 4.667, 9.438], [7.028, 5.019, 1.808], [3.271, 4.397, 10.65]], "O": [[1.282, 6.726, 6.814], [5.527, 0.125, 7.399], [1.198, 6.214, 9.437], [5.454, 7.473, 0.541], [10.483, 8.206, 10.726], [1.901, 3.869, 7.838], [5.726, 3.939, 10.206], [0.927, 4.661, 1.103], [1.326, 4.073, 3.534], [9.806, 2.944, 1.789], [7.452, 8.913, 6.996], [7.667, 4.042, 4.908], [9.849, 5.191, 5.583], [10.193, 2.69, 9.952], [2.684, 5.8, 2.411], [6.844, 2.574, 8.423], [5.886, 2.353, 5.711], [7.771, 5.959, 6.512], [8.1, 8.954, 0.078], [4.583, 4.133, 3.867], [7.17, 2.686, 2.574], [4.668, 1.76, 9.282], [2.997, 2.589, 5.556], [10.379, 0.506, 2.395], [3.459, 6.49, 7.724], [3.652, 6.377, 5.224], [0.904, 9.505, 3.491], [1.816, 10.447, 1.48], [4.864, 4.733, 6.661], [8.023, 0.809, 6.443], [6.052, 8.991, 2.378], [6.662, 1.709, 10.757], [2.107, 9.152, 5.895], [8.184, 6.342, 4.064], [3.132, 10.628, 9.962], [1.886, 2.2, 0.606], [6.076, 9.964, 9.913], [5.535, 7.218, 6.641], [10.099, 1.811, 7.687], [6.169, 0.78, 3.7], [1.819, 1.041, 3.572], [0.325, 0.411, 9.539], [7.963, 9.288, 4.371], [2.219, 0.821, 7.498], [0.501, 2.311, 5.628], [7.8, 0.413, 1.615], [8.845, 1.725, 4.309], [8.644, 6.559, 0.508], [10.151, 10.435, 5.844], [5.224, 9.458, 5.156], [9.668, 7.266, 7.889], [0.354, 6.356, 2.881], [3.62, 8.441, 1.968], [4.505, 1.109, 1.472], [8.701, 0.645, 9.451], [10.16, 7.944, 5.125], [5.22, 6.713, 2.864], [9.388, 8.336, 2.155], [6.948, 7.109, 9.037], [4.033, 9.126, 7.841], [1.366, 8.851, 8.531]], "P": [[5.023, 7.94, 1.947], [4.448, 6.187, 6.53], [9.137, 7.94, 0.696], [1.226, 5.197, 2.496], [5.92, 2.557, 9.687], [8.339, 5.326, 5.231], [0.984, 0.064, 2.695], [10.0, 1.394, 9.158]]}}, "run_times": ["melt and quench on the learned potential PET-MAD-S 1.6 (with VASP's single points, to correct its pressure), 6 runs (99 to 100 atoms): 3,510 to 6,638 s each on 4 vCPUs (AMD EPYC, Intel Xeon).", "r²SCAN+rVV10 relaxation in VASP, 6 runs (99 to 100 atoms): 207 to 819 s each on 16 vCPUs (AMD EPYC, Intel Xeon).", "r²SCAN response to a field in VASP, 4 runs (99 to 100 atoms): 477 to 1,092 s each on 16 vCPUs (AMD EPYC, Intel Xeon).", "r²SCAN+rVV10 force constants in VASP, 4 runs (99 to 100 atoms): 457 to 637 s each on 16 vCPUs (AMD EPYC, Intel Xeon).", "r²SCAN+rVV10 elastic constants in VASP, 6 runs (99 to 100 atoms): 624 to 2,132 s each on 16 vCPUs (AMD EPYC, Intel Xeon).", "HSE06 levels in VASP, 4 runs (99 to 100 atoms): 132 to 198 s each on 16 vCPUs (AMD EPYC, Intel Xeon).", "r²SCAN optical spectrum in VASP, 4 runs (99 to 100 atoms): 361 to 619 s each on 16 vCPUs (AMD EPYC, Intel Xeon)."]}